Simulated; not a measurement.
{"formula": "C3H11AlOSi", "space_group": "C2/c", "property": "Seebeck coefficient against doping and temperature", "of": {"carriers": "holes"}, "method": {"name": "Boltzmann equation at a constant relaxation time, on r²SCAN's bands with spin–orbit coupling and without rVV10", "program": "The DFT code and BoltzTraP2 26.3.1", "known_error": "In our only tests with gaps over 1 eV in r²SCAN, on three oxides and TiCoSb, whose gaps reach 2.2 eV, it fell short of all 14 measured coefficients, typically by a third. Our checks add no k-points between the lines that a note describes, so a value can occasionally be off by several times what they show, above all where many bands cross near an edge, as in a supercell."}, "notes": ["Each mass is that of one parabolic band with as many holes and the same conductivity or Seebeck coefficient.", "While one sign of carrier conducts, the coefficient depends on how the relaxation time changes with energy, and not on its length. The second set of values has scattering in proportion to the density of states, which in doped crystals missed measurements by more, nearly always falling short, and sometimes had the wrong sign.", "The highest power factor is sought among the dopings of 10¹⁷ to 10²¹ per cm³ that give the coefficient the carriers' own sign, and leave the Fermi level within 0.5 eV of the gap.", "Doping only moves the Fermi level in the static crystal's bands, which is crude at 10²¹ per cm³. Phonon drag and polarons are left out, and whether the crystal can be so doped or so heated isn't calculated.", "The remaining notes are on the crystal's structure and ground state.", "The gap in r²SCAN+rVV10 is typically 20 to 30% too narrow, by our tests."], "caution": "Some of these results are doubtful; see the notes after them.", "structure": {"cell": {"a": 19.071, "b": 7.558, "c": 9.619, "beta": 99.14}, "sites": [["Al", "8f", 0.0052, 0.1253, 0.1105], ["H", "8f", 0.0331, 0.3202, 0.0927], ["H", "8f", 0.0587, 0.1064, 0.291], ["H", "8f", 0.0707, 0.3642, 0.7894], ["H", "8f", 0.1038, 0.1744, 0.8856], ["H", "8f", 0.1127, 0.4463, 0.5078], ["H", "8f", 0.1621, 0.3438, 0.8519], ["H", "8f", 0.155, 0.2901, 0.4124], ["H", "8f", 0.1842, 0.1157, 0.2344], ["H", "8f", 0.2035, 0.3969, 0.5605], ["H", "8f", 0.207, 0.0682, 0.0674], ["H", "8f", 0.249, 0.0472, 0.7174], ["Si", "8f", 0.1288, 0.1655, 0.639], ["C", "8f", 0.1147, 0.2699, 0.8068], ["C", "8f", 0.1519, 0.3397, 0.5178], ["C", "8f", 0.1985, -0.0094, 0.6672], ["O", "8f", 0.0529, 0.0689, 0.5619]], "relaxed_in": "r²SCAN+rVV10", "starting_structure": "a measured one from the Crystallography Open Database"}, "values": {"net_doping_per_cm3": [1e+18, 1e+19, 1e+20, 1e+21], "seebeck_coefficient_microvolt_per_K": {"300 K": [734, 536, 337, 134], "600 K": [774, 575, 376, 172], "900 K": [785, 586, 387, 181]}, "seebeck_coefficient_with_scattering_by_density_of_states_microvolt_per_K": {"300 K": [778, 579, 381, 177], "600 K": [793, 594, 395, 182], "900 K": [791, 592, 393, 182]}, "seebeck_coefficient_by_axis_microvolt_per_K": {"best conducting": {"300 K": [743, 545, 346, 140], "600 K": [778, 580, 381, 175], "900 K": [787, 589, 389, 182]}, "second": {"300 K": [656, 457, 256, null], "600 K": [null, null, null, null], "900 K": [null, null, null, null]}, "third": {"300 K": [null, null, null, null], "600 K": [null, null, null, null], "900 K": [null, null, null, null]}}, "conductivity_over_relaxation_time_1e18_per_ohm_m_s": {"300 K": [0.0051, 0.051, 0.51, 4.9], "600 K": [0.0049, 0.049, 0.49, 4.9], "900 K": [0.0046, 0.046, 0.46, 4.5]}, "conductivity_over_relaxation_time_by_axis_1e18_per_ohm_m_s": {"best conducting": {"300 K": [0.014, 0.14, 1.4, 14], "600 K": [0.014, 0.14, 1.4, 14], "900 K": [0.013, 0.13, 1.3, 13]}, "second": {"300 K": [0.0015, 0.014, 0.14, null], "600 K": [null, null, null, null], "900 K": [null, null, null, null]}, "third": {"300 K": [null, null, null, null], "600 K": [null, null, null, null], "900 K": [null, null, null, null]}}, "fermi_level_below_the_valence_band_top_eV": {"300 K": [-0.17, -0.11, -0.05, 0.03], "600 K": [-0.37, -0.25, -0.13, 0.01], "900 K": [-0.59, -0.41, -0.23, -0.03]}, "conductivity_mass_in_electron_masses": {"300 K": [5.5, 5.5, 5.5, 5.7], "600 K": [5.7, 5.7, 5.7, 5.8], "900 K": [6.1, 6.1, 6.2, 6.3]}, "seebeck_mass_in_electron_masses": {"300 K": [6.5, 6.5, 6.4, 5.2], "600 K": [4.4, 4.4, 4.3, 3.8], "900 K": [3.2, 3.2, 3.1, 2.7]}, "highest_power_factor_over_relaxation_time_1e10_W_per_m_K2_s": {"300 K": 9.7, "600 K": 15, "900 K": 15}, "doping_at_that_power_factor_per_cm3": {"300 K": 6e+20, "600 K": 9e+20, "900 K": 9e+20}, "seebeck_coefficient_at_that_power_factor_microvolt_per_K": {"300 K": 182, "600 K": 183, "900 K": 196}, "gap_of_these_bands_eV": 5.83}, "ground_state": {"method": "r²SCAN+rVV10", "program": "dft", "energy_above_hull_meV_per_atom": 81, "magnetic_order": "none"}, "notes_on_the_results": {"notes": ["The holes are so heavy that they may hop rather than move in bands, which the calculation assumes.", "The bands have a gap of 5.83 eV, against a gap of 5.83 eV without spin–orbit coupling. Without spin–orbit coupling the ground state has a narrower gap, of 5.72 eV, but these bands' own was kept.", "Within 0.3 eV of their top, the valence bands have maxima at Γ (one valley), at the zone-boundary point k = (0.5, 0.5, 0) (one valley, 0.12 eV lower) and at the zone-boundary point k = (1, 0, 0) (one valley, 0.27 eV lower). Here k is in the reciprocal axes of the conventional cell. Valleys with a barrier of under 15 meV between them count as one. Where two bands cross, the interpolation can make the crossing look like a valley.", "The sums count the calculated bands' states within 1.2 eV of the band edges, with BoltzTraP2's limit on the Fermi function's argument (fd._FD_XMAX) set to 60. For the second set, our script finds the mean squared velocity at each energy in bins of 0.005 meV, on up to eight randomly shifted k-meshes.", "BoltzTraP2 interpolated the bands from 1,386 k-points that symmetry leaves distinct, and misses further points near the edges by about 1 meV. The crystal's lattice planes lie up to 9.5 Å apart, so each k-point near a band edge was put on a line of 16 across the zone, at right angles to those planes. As a check, the sums were repeated with lines of half as many, and with a Fourier series that is smoother from one line to the next, each time with other random shifts. That changes the given tables of Seebeck coefficients and conductivities by 5% or less, with a coefficient's size taken as at least 86 μV/K and at most 500. Any that it changes by over 5%, or doesn't give, is null, as is an axis's coefficient wherever its conductivity is. So is any mass or power factor that rests on one, or itself changes by over 10%, or whose best doping isn't settled.", "The values without an axis are for grains of all orientations side by side. In so low a symmetry the axes are the conductivity's principal ones, which are found anew at each doping and temperature. It can conduct under 5% as well along the second and along the third as it does at best, so the coefficient there is of little use.", "The remaining notes are on the crystal's structure and ground state.", "Its volume ends 7% smaller than in the measured structure from which it began. The calculation leaves out thermal and zero-point expansion."]}, "run_times": {"this_property": ["r²SCAN single point, 2 runs (68 atoms): 8 s (15 k-points) and 16 s (64 k-points) on 16 vCPUs (AMD EPYC).", "r²SCAN single point with band energies, 2 runs (68 atoms, 15 k-points): 11 s (bands at 15 k-points) and 22 s (bands at 52 k-points) on 16 vCPUs (AMD EPYC).", "r²SCAN+SOC single point with band energies, 3 runs (68 atoms, 15 k-points): from 32 s (bands at 21 k-points) to 2.0 min (bands at 133 k-points) on 16 vCPUs (Intel Xeon), summing to 3.2 min.", "r²SCAN+SOC single point with band energies, 5 runs (68 atoms, 15 k-points): from 3.5 min to 7.5 min (both of those: bands at 249 k-points) on 16 vCPUs (Intel Xeon), summing to 27 min.", "BoltzTraP2, band interpolation and Boltzmann transport, 3 runs (68 atoms, 20 bands): from 21 s to 28 s (both of those: 1,386 irreducible k-points) on 4 vCPUs (AMD EPYC), summing to 71 s.", "BoltzTraP2, band interpolation and search for valleys (68 atoms, 20 bands, 148 irreducible k-points): 2 s on 4 vCPUs (AMD EPYC).", "Together these used 8.5 vCPU-hours."]}}